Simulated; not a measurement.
{"formula": "NaPd3Ge2", "space_group": "Imma", "property": "Bader charges", "method": {"name": "r²SCAN, with Bader's analysis of the density", "program": "our DFT code", "known_error": "In our tests on over 100 crystals, our DFT code's and VASP's mean charges of an element differed by 0.01 e in the median, and by about 0.3 e at most, in perchlorates, where our DFT code's match a calculation with all the electrons."}, "notes": ["A Bader charge is not an oxidation state: in a salt it's usually smaller, and in an alloy it also counts how the atoms share the space.", "Our own script averages the atoms' charges, and gives any maximum of the density on a bond between two like atoms of a non-metal or metalloid to those atoms.", "Electrons between the atoms, as in an electride, count as an atom's unless the density has a maximum there."], "values": {"mean_charges_e": {"Na": 0.84, "Pd": -0.42, "Ge": 0.21}, "mean_basin_volumes_Å3": {"Na": 9.8, "Pd": 21.1, "Ge": 16.4}}, "structure": {"cell": {"a": 7.294, "b": 10.011, "c": 5.8}, "sites": [["Na", "4e", 0, 0.25, 0.7126], ["Pd", "4c", 0.25, 0.25, 0.25], ["Pd", "8f", 0.2991, 0, 0], ["Ge", "8h", 0, 0.0786, 0.1859]], "relaxed_in": "r²SCAN", "starting_structure": "a calculated one from the Open Quantum Materials Database"}, "ground_state": {"method": "r²SCAN", "program": "our DFT code", "energy_above_hull_meV_per_atom": 0, "magnetic_order": "none"}, "run_times": {"this_property": ["Our DFT code, r²SCAN single point with Bader charges (12 atoms, 576 k-points): 16 s on 16 vCPUs (AMD EPYC)."]}}